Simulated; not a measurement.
{"material": "CoAl(110) on B-ended ZrB₂(0001) (aluminium diboride structure)", "family": "metal films on borides", "design": {"metal": "CoAl(110)", "substrate": "ZrB2(0001):B"}, "interface": "CoAl(110) on B-ended ZrB₂(0001) (aluminium diboride structure)", "metal_structure": "caesium chloride", "model": "A clean film on a clean face, at 0 K. It is strained to a common cell with at least six of its atoms to a layer, and never to a smaller one or a multiple of that, even where the two lattices match, so it usually meets the face at many different sites. The work of adhesion is the work to part them, or twice the metal's surface energy if that is less. The contact angle follows from it by the Young–Dupré equation.", "method": "r²SCAN+rVV10 with PAW at 450 eV, in the DFT code. The learned potential PET-MAD searched for the face's reconstruction and the film's placing, and DFT relaxed the lowest that it found, with the ceramic's lower half held and the film's outer layers rigid. There is no dipole correction. Each material's crystal and surface energy, and an insulator's band edges, were calculated once beforehand, and aren't among this design's timed runs.", "check_against_measurements": {"summary": "The work of adhesion was compared with published wetting, mostly read at second hand (Samsonov 1973, Passerone 2006 and 2007, and others). Nearly all is of liquid drops, whose works were divided by 0.78, the median ratio of the liquids' measured tensions to the calculated surface energies. On 18 pairs, changes were 1.21 J/m² off, against 1.36 for predicting none. All 18 were calculated to wet fully, though 13 were measured at over 90°, perhaps on oxidised faces. Each value is then twice the metal's surface energy, whatever the substrate. With one disputed pair, Cu on TiB₂, the method is no better than predicting no change. The height is unchecked. Those pairs are all on TiB₂, ZrB₂ and HfB₂, so the other borides are unchecked, as are films of Sb, Bi and compounds.", "properties": {"work of adhesion": {"bar": "missed, with an error in a change of 1.21 J/m² where at most 0.45 was allowed, and 55% of signs right where 80% were needed", "least_change_taken_as_resolved": "1.3 J/m²"}}}, "warnings": ["The film is perfectly ordered, and none of its elements is let gather at a face. Its contact angle is only formal."], "work_of_adhesion_J_per_m2": 4.74, "work_to_part_J_per_m2": 4.74, "work_to_part_before_sides_relax_J_per_m2": 5.15, "work_to_part_by_PET_MAD_J_per_m2": 3.85, "given_back_as_sides_relax_J_per_m2": {"film": 0.15, "ceramic": 0.26}, "contact_angle_degrees": 39, "metal_surface_energy_J_per_m2": 2.67, "ceramic_surface_energy_mean_of_both_faces_J_per_m2": 4.35, "first_layer_above_highest_ceramic_atom_angstrom": 1.84, "first_layer_to_nearest_ceramic_atom": {"Al–B": {"least_angstrom": 2.24, "mean_angstrom": 2.28, "film_atoms": 4, "film_atoms_near_the_least": 4, "near_means_within_angstrom": 0.35}, "Al–Zr": {"least_angstrom": 3.61, "mean_angstrom": 3.74, "film_atoms": 4, "film_atoms_near_the_least": 4, "near_means_within_angstrom": 0.35}, "Co–B": {"least_angstrom": 2.01, "mean_angstrom": 2.08, "film_atoms": 4, "film_atoms_near_the_least": 4, "near_means_within_angstrom": 0.35}, "Co–Zr": {"least_angstrom": 3.9, "mean_angstrom": 3.99, "film_atoms": 4, "film_atoms_near_the_least": 4, "near_means_within_angstrom": 0.35}}, "in_the_top_angstrom_of_a_cell_of_the_bare_face": "2 B", "area_angstrom2": 43.3, "film_principal_strains": [-0.0075, -0.0276], "angle_as_laid_between_film_shortest_in_plane_bond_and_face_shortest_repeat_degrees": 25.3, "k_mesh": [5, 3, 1], "crystals": ["CoAl is indexed in Pm-3m, with a = 2.818 Å, as DFT relaxed it. It started from the Materials Project's entry mp-284, which PET-MAD relaxed first."], "structure_relaxed_by_PET_MAD": {"cell_angstrom": [[4.746, 2.74, 0.0], [-6.328, 5.48, 0.0], [0.0, 0.0, 27.704]], "elements": ["B", "B", "B", "B", "B", "B", "B", "B", "B", "B", "Zr", "Zr", "Zr", "Zr", "Zr", "B", "B", "B", "B", "B", "B", "B", "B", "B", "B", "Zr", "Zr", "Zr", "Zr", "Zr", "B", "B", "B", "B", "B", "B", "B", "B", "B", "B", "Zr", "Zr", "Zr", "Zr", "Zr", "Al", "Al", "Al", "Al", "Co", "Co", "Co", "Co", "Al", "Al", "Al", "Al", "Co", "Co", "Co", "Co", "Al", "Al", "Al", "Al", "Co", "Co", "Co", "Co", "Al", "Al", "Al", "Al", "Co", "Co", "Co", "Co"], "positions_angstrom": [[-3.148, 3.66, 14.16], [3.142, 3.642, 14.345], [-0.05, 3.726, 14.29], [-1.543, 6.31, 14.292], [-4.765, 6.378, 14.345], [-1.59, 4.56, 14.159], [0.026, 1.843, 14.346], [1.55, 4.65, 14.289], [-4.688, 4.496, 14.291], [-3.137, 7.319, 14.345], [-3.172, 5.501, 12.521], [-1.568, 2.723, 12.522], [0.002, 5.482, 12.438], [-1.577, 8.218, 12.522], [1.583, 2.745, 12.519], [-3.156, 3.658, 10.732], [3.167, 3.65, 10.742], [0.003, 3.647, 10.734], [-1.586, 6.399, 10.734], [1.581, 0.918, 10.743], [-1.586, 4.564, 10.732], [0.005, 1.823, 10.743], [1.59, 4.562, 10.734], [-4.745, 4.574, 10.735], [3.164, 1.831, 10.743], [-3.164, 5.48, 8.962], [-1.582, 2.74, 8.962], [0.0, 5.48, 8.962], [0.0, 0.0, 8.962], [1.582, 2.74, 8.962], [-3.164, 3.654, 7.189], [3.164, 3.654, 7.189], [0.0, 3.654, 7.189], [-1.582, 6.394, 7.189], [1.582, 0.914, 7.189], [-1.583, 4.566, 7.189], [-0.001, 1.826, 7.189], [1.581, 4.566, 7.189], [-4.747, 4.566, 7.189], [3.163, 1.826, 7.189], [-3.164, 5.48, 5.5], [-1.582, 2.74, 5.5], [-0.0, 5.48, 5.5], [4.746, 2.74, 5.5], [1.582, 2.74, 5.5], [-1.01, 7.236, 16.253], [-2.965, 10.625, 16.095], [1.391, 8.558, 16.094], [-0.565, 11.946, 16.253], [1.174, 6.158, 16.133], [-0.788, 9.592, 16.29], [3.577, 7.545, 16.132], [-3.161, 8.222, 16.29], [0.002, 5.481, 18.204], [-1.975, 8.906, 18.233], [2.376, 6.851, 18.162], [0.398, 10.276, 18.234], [0.218, 7.875, 18.207], [-1.794, 11.309, 18.206], [2.569, 9.232, 18.206], [-4.145, 9.952, 18.207], [-0.986, 7.193, 20.211], [-2.963, 10.618, 20.211], [1.387, 8.563, 20.211], [-0.59, 11.988, 20.211], [1.189, 6.166, 20.211], [-0.788, 9.59, 20.211], [3.562, 7.536, 20.211], [-3.161, 8.22, 20.211], [0.003, 5.48, 22.204], [-1.975, 8.906, 22.204], [2.376, 6.85, 22.204], [0.398, 10.276, 22.204], [0.201, 7.878, 22.204], [-1.777, 11.303, 22.204], [2.574, 9.248, 22.204], [-4.15, 9.933, 22.204]]}, "structure_relaxed_by_DFT": {"cell_angstrom": [[4.746, 2.74, 0.0], [-6.328, 5.48, 0.0], [0.0, 0.0, 27.704]], "elements": ["B", "B", "B", "B", "B", "B", "B", "B", "B", "B", "Zr", "Zr", "Zr", "Zr", "Zr", "B", "B", "B", "B", "B", "B", "B", "B", "B", "B", "Zr", "Zr", "Zr", "Zr", "Zr", "B", "B", "B", "B", "B", "B", "B", "B", "B", "B", "Zr", "Zr", "Zr", "Zr", "Zr", "Al", "Al", "Al", "Al", "Co", "Co", "Co", "Co", "Al", "Al", "Al", "Al", "Co", "Co", "Co", "Co", "Al", "Al", "Al", "Al", "Co", "Co", "Co", "Co", "Al", "Al", "Al", "Al", "Co", "Co", "Co", "Co"], "positions_angstrom": [[-3.148, 3.663, 14.138], [3.149, 3.64, 14.323], [-0.057, 3.722, 14.266], [-1.55, 6.309, 14.266], [-4.765, 6.386, 14.323], [-1.599, 4.556, 14.14], [0.019, 1.834, 14.323], [1.551, 4.651, 14.266], [-4.689, 4.498, 14.265], [-3.148, 7.32, 14.323], [-3.18, 5.507, 12.498], [-1.567, 2.714, 12.497], [-0.0, 5.48, 12.426], [-1.576, 8.209, 12.515], [1.576, 2.751, 12.515], [-3.162, 3.655, 10.725], [3.165, 3.648, 10.737], [0.001, 3.645, 10.725], [-1.588, 6.398, 10.725], [1.578, 0.917, 10.737], [-1.585, 4.565, 10.725], [0.004, 1.823, 10.737], [1.588, 4.562, 10.725], [-4.747, 4.575, 10.725], [3.162, 1.832, 10.737], [-3.164, 5.48, 8.962], [-1.582, 2.74, 8.962], [0.0, 5.48, 8.962], [0.0, 0.0, 8.962], [1.582, 2.74, 8.962], [-3.164, 3.654, 7.189], [3.164, 3.654, 7.189], [0.0, 3.654, 7.189], [-1.582, 6.394, 7.189], [1.582, 0.914, 7.189], [-1.583, 4.566, 7.189], [-0.001, 1.826, 7.189], [1.581, 4.566, 7.189], [-4.747, 4.566, 7.189], [3.163, 1.826, 7.189], [-3.164, 5.48, 5.5], [-1.582, 2.74, 5.5], [-0.0, 5.48, 5.5], [4.746, 2.74, 5.5], [1.582, 2.74, 5.5], [-1.014, 7.242, 16.23], [-2.958, 10.608, 16.084], [1.381, 8.573, 16.083], [-0.563, 11.94, 16.23], [1.172, 6.156, 16.089], [-0.789, 9.59, 16.265], [3.578, 7.545, 16.09], [-3.162, 8.22, 16.265], [0.003, 5.481, 18.171], [-1.976, 8.907, 18.208], [2.376, 6.851, 18.134], [0.399, 10.275, 18.208], [0.218, 7.87, 18.187], [-1.795, 11.311, 18.187], [2.571, 9.229, 18.186], [-4.148, 9.953, 18.187], [-0.986, 7.193, 20.196], [-2.963, 10.618, 20.196], [1.387, 8.563, 20.196], [-0.59, 11.988, 20.196], [1.189, 6.166, 20.196], [-0.788, 9.591, 20.196], [3.562, 7.536, 20.196], [-3.161, 8.221, 20.196], [0.003, 5.481, 22.188], [-1.975, 8.906, 22.188], [2.376, 6.851, 22.188], [0.398, 10.276, 22.188], [0.201, 7.878, 22.188], [-1.777, 11.304, 22.188], [2.574, 9.248, 22.188], [-4.15, 9.934, 22.188]]}, "run_times": ["search of a film's placings with PET-MAD (77 atoms): 45 s on 16 vCPUs (AMD EPYC).", "r²SCAN+rVV10 relaxation of a slab, 5 runs (32 to 77 atoms): 26 to 201 s each on 16 vCPUs (AMD EPYC, Intel Xeon)."]}